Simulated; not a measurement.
{"material": "amorphous Si₄₆Te₅₄", "family": "selector and phase-change alloys", "design": {"base": "Te", "second": "Si", "second_percent": 46, "third": null, "third_percent": 0, "fourth": null, "fourth_percent": 0}, "nominal_atomic_percent": {"Si": 46.0, "Te": 54.0}, "method": "One cell of this glass, which learned potentials quenched from the melt and DFT then relaxed. One cell's values scatter about the glass's. The melts were cooled under a load, which was chosen to bring six trial glasses near their measured densities. So fast a quench leaves more disorder than a real glass has, and the composition may really crystallise or unmix. VASP then calculated the cells in r²SCAN+rVV10 at one k-point, without spin. A learned potential proposes how the ions follow a strain or a field, and directions in which it slides are pinned. That can leave one cell's modulus a fifth too high. The moduli are Voigt's averages, an upper bound. Neighbours are counted within 0.4 Å of the sum of their covalent radii but not across four-membered rings, and their means are over the atoms. The mean bond length averages each kind of bond's median. The formation energy is from the elements' crystals and molecules, with no correction. The electrons' responses are plain r²SCAN's. The spectrum is of independent electrons on a finer mesh, with the empty bands raised by HSE06's shift. Tauc's line is fitted where α is 100,000 to 400,000 per cm. The index is at 1550 nm, from that spectrum alone. The index leaves out the defects' absorption, below the Tauc gap or under 0.25 eV in r²SCAN. A nearly gapless cell's index can be a fifth from the others'.", "check_against_measurements": {"summary": "Against measurements on chalcogenide films and glasses, this method's mean error, and its root-mean-square error in a change, were: density 3% low and 4% (32 cases, and 1 with no value); Young's modulus 14% low and 20% (32 cases); index 7% high and 11% (18 cases); dielectric constant κ 4% high and 24% (8 cases, and 2 with no value); Tauc gap 22% low and 29% (27 cases). Over amorphous materials of all sorts, they were 1% high and 2% for 50 bond lengths, and 1% high and 13% for 53 coordination numbers. Between like materials the Tauc gap did no better than predicting no change. There were too few cases to judge dielectric constant κ. No formation energy or thermal conductivity was compared.", "properties": {"density": {"bar": "met", "least_change_taken_as_resolved": "10%"}, "Young's modulus": {"bar": "missed, with an error in a change of 20%, against a bar of 13% and 44% for predicting no change", "least_change_taken_as_resolved": "22%"}, "refractive index": {"bar": "missed, with an error in a change of 11%, against a bar of 3.5% and 22% for predicting no change", "least_change_taken_as_resolved": "13%"}, "mean bond length": {"bar": "missed, with an error in a change of 2.7% among films, against a bar of 2% and 22% for predicting no change", "least_change_taken_as_resolved": "4%"}, "mean coordination number": {"bar": "missed, with an error in a change of 13% (15% among films), against a bar of 10% and 69% for predicting no change", "least_change_taken_as_resolved": "17%"}}, "failed": {"Tauc gap, between like materials": "an error in a change of 29%, against a bar of 9% and 24% for predicting no change"}}, "atoms_in_the_cell": {"Si": 46, "Te": 54}, "density_g_per_cm3": 4.256, "youngs_modulus_gpa": 27.002, "mean_coordination": 2.92, "mean_bond_length_angstrom": 2.498, "formation_energy_ev_per_atom": 0.051, "static_dielectric_constant": 10.623, "refractive_index": 3.065, "tauc_gap_ev": 1.383, "bulk_modulus_gpa": 20.555, "shear_modulus_gpa": 10.539, "electronic_dielectric_constant": 8.71, "hse06_gap_between_levels_at_gamma_ev": 1.49, "failures": [], "structure_from_the_learned_potential": {"cubic_cell_side_angstrom": 14.662, "positions_angstrom": {"Si": [[3.03, 2.424, 12.86], [1.64, 14.06, 10.795], [13.628, 2.889, 4.607], [10.85, 9.65, 13.587], [2.777, 14.058, 0.505], [5.716, 6.983, 3.737], [8.497, 4.322, 4.904], [14.503, 5.951, 13.238], [9.953, 7.453, 13.812], [8.002, 7.867, 0.415], [14.101, 9.422, 8.921], [12.805, 9.594, 12.244], [8.141, 2.019, 4.914], [3.331, 1.593, 8.393], [10.61, 4.903, 5.769], [6.28, 0.06, 14.316], [5.315, 13.107, 8.007], [7.016, 6.307, 1.829], [3.594, 13.327, 11.983], [5.904, 0.871, 1.849], [6.947, 1.574, 6.841], [11.817, 2.873, 6.099], [12.088, 11.161, 2.842], [14.355, 7.796, 11.842], [9.39, 12.965, 0.434], [3.304, 4.299, 11.338], [11.293, 5.088, 2.238], [5.575, 4.9, 0.655], [2.194, 5.855, 12.749], [10.411, 3.823, 9.39], [0.042, 12.382, 10.966], [10.581, 10.922, 0.967], [4.977, 9.901, 6.011], [11.654, 6.026, 0.099], [4.091, 0.384, 13.475], [7.224, 13.939, 6.987], [6.538, 11.786, 9.473], [12.244, 10.341, 10.079], [3.343, 5.466, 0.081], [12.587, 12.654, 10.004], [7.745, 0.455, 3.212], [11.893, 10.833, 6.835], [9.619, 13.31, 12.787], [0.137, 13.887, 3.125], [6.879, 6.102, 12.24], [3.386, 6.481, 3.58]], "Te": [[13.878, 7.071, 0.78], [12.535, 13.204, 7.533], [14.044, 6.976, 9.5], [0.708, 1.035, 4.822], [9.282, 6.57, 11.524], [10.273, 0.923, 5.713], [13.898, 9.402, 6.431], [0.256, 4.87, 5.447], [5.486, 11.674, 11.742], [2.07, 8.025, 5.069], [11.625, 6.629, 4.172], [3.588, 12.002, 6.533], [1.445, 10.747, 9.657], [2.186, 8.308, 12.172], [1.459, 14.551, 8.29], [10.56, 10.433, 4.754], [0.827, 1.42, 12.076], [2.514, 4.134, 3.943], [8.77, 4.397, 2.32], [6.901, 12.427, 0.627], [5.386, 9.53, 3.545], [14.332, 10.092, 2.341], [4.507, 1.872, 6.175], [10.447, 6.039, 7.964], [2.726, 7.514, 1.378], [1.394, 11.787, 3.723], [12.52, 4.353, 13.042], [12.374, 13.547, 3.536], [9.689, 0.532, 1.592], [7.389, 9.829, 6.608], [6.955, 3.884, 13.508], [3.936, 14.176, 2.739], [2.29, 3.845, 9.066], [8.664, 9.633, 2.065], [12.566, 2.656, 8.457], [9.188, 10.896, 12.054], [10.438, 9.648, 8.52], [7.971, 3.398, 8.237], [5.397, 3.285, 2.623], [3.837, 7.98, 7.19], [6.658, 9.294, 9.203], [5.081, 0.386, 9.772], [13.965, 11.578, 13.263], [6.684, 5.875, 5.803], [2.93, 11.816, 14.058], [6.053, 8.156, 13.478], [11.478, 14.454, 11.47], [12.75, 2.996, 2.222], [0.324, 14.66, 0.739], [7.884, 0.467, 12.371], [7.461, 13.011, 4.616], [5.278, 5.612, 10.344], [8.667, 13.075, 8.898], [2.089, 3.295, 0.425]]}}, "structure_relaxed_by_dft": {"cubic_cell_side_angstrom": 14.725, "positions_angstrom": {"Si": [[3.076, 2.421, 12.92], [1.667, 14.091, 10.841], [13.59, 3.018, 4.621], [10.903, 9.689, 13.631], [2.828, 14.169, 0.5], [5.723, 7.023, 3.752], [8.437, 4.303, 5.216], [14.574, 5.992, 13.335], [10.028, 7.49, 13.938], [8.076, 7.871, 0.481], [14.179, 9.426, 8.943], [12.867, 9.632, 12.273], [8.163, 2.01, 4.909], [3.373, 1.55, 8.399], [10.584, 4.958, 5.889], [6.325, 0.085, 14.338], [5.393, 13.133, 8.003], [7.052, 6.308, 1.883], [3.598, 13.359, 12.061], [5.981, 0.898, 1.818], [6.921, 1.512, 6.787], [11.83, 2.96, 6.173], [12.174, 11.234, 2.789], [14.397, 7.81, 11.904], [9.452, 12.998, 0.413], [3.353, 4.297, 11.415], [11.211, 5.117, 2.292], [5.601, 4.923, 0.682], [2.194, 5.851, 12.799], [10.353, 3.766, 9.49], [0.064, 12.41, 10.965], [10.635, 10.96, 0.939], [5.052, 10.018, 6.005], [11.709, 6.07, 0.183], [4.137, 0.386, 13.494], [7.299, 13.967, 6.983], [6.547, 11.797, 9.505], [12.334, 10.36, 10.093], [3.387, 5.477, 0.067], [12.678, 12.667, 10.01], [7.827, 0.467, 3.185], [11.976, 10.878, 6.808], [9.675, 13.297, 12.823], [0.099, 14.058, 3.155], [6.912, 6.12, 12.354], [3.4, 6.537, 3.571]], "Te": [[13.973, 7.054, 0.855], [12.682, 13.219, 7.546], [14.061, 6.984, 9.556], [0.588, 1.138, 4.895], [9.311, 6.655, 11.647], [10.317, 0.974, 5.759], [13.942, 9.376, 6.447], [0.144, 5.089, 5.258], [5.427, 11.656, 11.745], [2.139, 8.11, 5.104], [11.571, 6.651, 4.25], [3.617, 12.098, 6.539], [1.471, 10.771, 9.641], [2.177, 8.301, 12.169], [1.484, 14.576, 8.343], [10.663, 10.435, 4.704], [0.875, 1.419, 12.095], [2.53, 4.209, 4.038], [8.729, 4.408, 2.446], [6.938, 12.496, 0.584], [5.384, 9.589, 3.528], [14.494, 10.312, 2.244], [4.48, 1.769, 6.131], [10.39, 6.031, 8.132], [2.708, 7.532, 1.342], [1.346, 11.963, 3.812], [12.584, 4.395, 13.184], [12.433, 13.573, 3.656], [9.796, 0.483, 1.576], [7.481, 9.918, 6.596], [7.02, 3.897, 13.619], [4.067, 14.191, 2.701], [2.413, 3.83, 9.104], [8.699, 9.698, 2.07], [12.541, 2.683, 8.547], [9.195, 10.874, 12.122], [10.49, 9.757, 8.522], [7.997, 3.447, 8.044], [5.391, 3.273, 2.62], [3.894, 8.114, 7.226], [6.708, 9.302, 9.17], [5.127, 0.352, 9.763], [14.092, 11.605, 13.276], [6.534, 5.871, 5.866], [2.945, 11.893, 14.17], [6.104, 8.17, 13.606], [11.517, 14.426, 11.465], [12.631, 3.011, 2.261], [0.342, 0.048, 0.757], [7.978, 0.435, 12.418], [7.577, 13.07, 4.597], [5.331, 5.629, 10.439], [8.67, 13.145, 8.952], [2.163, 3.284, 0.44]]}}, "run_times": ["melt and quench on a learned NEP in LAMMPS, and an anneal on PET-MAD-S 1.6, 6 runs (100 atoms): 651 to 715 s each on 4 vCPUs (Intel Xeon).", "r²SCAN+rVV10 relaxation in VASP, 6 runs (100 atoms): 389 to 1,992 s each on 16 vCPUs (AMD EPYC, Intel Xeon).", "r²SCAN response to a field in VASP, 4 runs (100 atoms): 1,094 to 2,635 s each on 16 vCPUs (AMD EPYC, Intel Xeon).", "r²SCAN+rVV10 force constants in VASP, 4 runs (100 atoms): 383 to 537 s each on 16 vCPUs (AMD EPYC, Intel Xeon).", "r²SCAN+rVV10 elastic constants in VASP, 6 runs (100 atoms): 752 to 1,426 s each on 16 vCPUs (AMD EPYC, Intel Xeon).", "HSE06 levels in VASP, 4 runs (100 atoms): 165 to 295 s each on 16 vCPUs (AMD EPYC, Intel Xeon).", "r²SCAN optical spectrum in VASP, 4 runs (100 atoms): 347 to 749 s each on 16 vCPUs (AMD EPYC, Intel Xeon)."]}